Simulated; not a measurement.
{"formula": "N4I", "space_group": "Pna2_1", "property": "electric field gradients and quadrupole couplings", "method": {"name": "r²SCAN+rVV10", "program": "dft", "known_error": "In our tests on 74 crystals, 83 quadrupole couplings of various elements lay typically 10% from the measured ones, and within 25% four times in five, though small ones can be far off."}, "notes": ["The gradients are for atoms at rest. Vzz is the tensor's principal value of largest size. A coupling is the size of eQVzz/h, for the isotope's tabulated quadrupole moment Q (Stone, IAEA, INDC(NDS)-0833, 2021). A site's number counts its element's sites in the structure's order.", "Spin–orbit coupling is left out, which can move the gradients at and beside I. In our tests it moved some heavy elements' by next to nothing, and Bi's in Bi₂Se₃ by over half."], "caution": "The crystal's structure or ground state is in some doubt; see the notes after the results.", "values": {"sites": {"N1": {"Vzz_1e21_V_per_m2": -11.4, "asymmetry": 0.01, "isotope": "14N", "quadrupole_coupling_size_MHz": 5.63, "highest_NQR_line_MHz": 4.24}, "N2": {"Vzz_1e21_V_per_m2": -11.5, "asymmetry": 0.01, "isotope": "14N", "quadrupole_coupling_size_MHz": 5.69, "highest_NQR_line_MHz": 4.28}, "N3": {"Vzz_1e21_V_per_m2": -11.5, "asymmetry": 0.02, "isotope": "14N", "quadrupole_coupling_size_MHz": 5.68, "highest_NQR_line_MHz": 4.29}, "N4": {"Vzz_1e21_V_per_m2": -11.5, "asymmetry": 0.01, "isotope": "14N", "quadrupole_coupling_size_MHz": 5.67, "highest_NQR_line_MHz": 4.27}, "I": {"Vzz_1e21_V_per_m2": 113, "asymmetry": 0.39, "Vzz_axis": "along c", "isotope": "127I", "quadrupole_coupling_size_MHz": 1887, "highest_NQR_line_MHz": 550}}}, "structure": {"cell": {"a": 7.967, "b": 11.809, "c": 5.571}, "sites": [["N", "4a", 0.04, 0.0833, -0.0089], ["N", "4a", 0.1028, 0.1289, 0.1364], ["N", "4a", 0.1897, 0.8088, 0.0003], ["N", "4a", 0.2902, 0.263, 0.6686], ["I", "4a", 0.0404, 0.4755, 0.0586]], "relaxed_in": "r²SCAN+rVV10", "starting_structure": "a calculated one from the Alexandria database"}, "ground_state": {"method": "r²SCAN+rVV10", "program": "dft", "energy_above_hull_meV_per_atom": 31, "magnetic_order": "none"}, "notes_on_the_results": {"notes": ["By Löwdin's projections, I's p orbital along the axis of Vzz holds 1.18 electrons, and the two across it 1.90 each on average. These counts move charge from anions to cations, so they compare only between sites with like neighbours, and to about 0.03 electron. In our tests such counts followed large changes of a gradient, but not always those of about 10%.", "At N1, N2, N3 and N4, a coarser mesh of k-points may change the gradient by up to a quarter, or by 0.04 × 10²¹ V/m² where it is small.", "The remaining notes are on the crystal's structure and ground state.", "The crystal's relaxation moved far from the starting structure.", "The ground state's bands, in r²SCAN+rVV10, touch or overlap only slightly, and that functional can close a real gap."]}, "run_times": {"this_property": ["r²SCAN+rVV10 single point with electric field gradients, 2 runs (20 atoms): 33 s (180 k-points) and 47 s (360 k-points) on 16 vCPUs (Intel Xeon).", "r²SCAN+rVV10 single point (20 atoms, 180 k-points, spin-polarised): 2.6 min on 16 vCPUs (Intel Xeon).", "Together these used 63 vCPU-minutes."]}}